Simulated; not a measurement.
{"formula": "Ag6AuSn", "space_group": "Pmm2", "property": "plasma frequency and Fermi velocity", "method": {"name": "r²SCAN", "program": "The DFT code and BoltzTraP2 26.3.1", "known_error": "In our tests on 28 metals, its plasma frequencies missed the measured ones by 13% in the median and were mostly too high, most of all in the magnets Fe and FeSn, at 1.7 and 2.6 times the measured."}, "notes": ["BoltzTraP2 interpolated the bands from 1620 irreducible k-points. The sums over the Fermi surface are at 300 K, without spin–orbit coupling. The plasma frequency is Drude's, unscreened. All electrons are taken to have one mean free path λ, which isn't calculated. Correlations that make electrons heavier are left out."], "structure": {"cell": {"a": 4.822, "b": 5.873, "c": 5.091}, "sites": [["Ag", "1a", 0, 0, 0], ["Ag", "1d", 0.5, 0.5, 0.3345], ["Ag", "2g", 0, 0.2542, 0.5038], ["Ag", "2h", 0.5, 0.254, 0.8364], ["Au", "1b", 0, 0.5, -0.0012], ["Sn", "1c", 0.5, 0, 0.3397]], "relaxed_in": "r²SCAN", "starting_structure": "a calculated one from the Open Quantum Materials Database"}, "values": {"plasma_frequency_eV": 6.31, "rms_fermi_velocity_1e5_m_per_s": 10.2, "resistivity_times_mean_free_path_1e-16_ohm_m2": 13.3, "lowest_plasma_frequency_eV": 5.31, "highest_plasma_frequency_eV": 7.12, "resistivity_times_mean_free_path_along_best_axis_1e-16_ohm_m2": 10.9, "resistivity_times_mean_free_path_along_worst_axis_1e-16_ohm_m2": 17.2}, "ground_state": {"method": "r²SCAN", "program": "dft", "energy_above_hull_meV_per_atom": 20, "magnetic_order": "none"}, "notes_on_the_results": {"notes": ["The plasma frequency is 7.12 eV along a, 6.37 along c and 5.31 along b, with a root mean square of 6.31. On their own k-mesh, these sums have 0.26 states per eV and atom at the Fermi level.", "The resistivity times λ is 10.9 × 10⁻¹⁶ Ω m² along a, 13.1 along c and 17.2 along b, with a harmonic mean of 13.3."]}, "run_times": {"this_property": ["r²SCAN single point with band energies (8 atoms, 300 k-points, bands at 100 k-points): 35 s on 4 vCPUs (AMD EPYC).", "r²SCAN single point with band energies, 7 runs (8 atoms, 300 k-points): from 18 s to 29 s (both of those: bands at 810 k-points) on 16 vCPUs (AMD EPYC), summing to 2.5 min.", "BoltzTraP2, band interpolation and Boltzmann transport, 4 runs (8 atoms, 5 bands): from 8 s (100 irreducible k-points) to 26 s (1,620 irreducible k-points) on 4 vCPUs (AMD EPYC), summing to 60 s.", "Together these used 47 vCPU-minutes."]}}